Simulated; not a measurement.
{"formula": "CrRhIr", "space_group": "I4mm", "property": "orbital make-up of the electronic states", "method": {"name": "r²SCAN, with Löwdin's projections of the states", "program": "our DFT code", "known_error": "In our tests on 61 crystals, our DFT code and VASP agreed within 0.05 eV on a centre and 1 point on a share nine times in ten, but another choice of orbitals often changes a share by 10 to 60% of itself, and typically moves a centre by 0.1 eV, or by 0.3 for an early metal's d and 0.7 for a metal's p."}, "notes": ["Our DFT code projects the states on free atoms' orbitals, made orthogonal by Löwdin's method, and our own script averages over energy, so counts and shares are approximate.", "A shell's centre is the mean energy of the middle 80% of its filled states, over all its element's atoms, and its marks are the means around their 10% and 90% points. Its count includes its share of the bonds, so a formally empty shell has one too.", "Energies are from the Fermi level, and states are counted down to −12 eV, or −17 for Cr 3d. A shell may have gaps between its marks, so its centre is a mean and needn't be a level. Weight in a distant band can pull a mark far out, and the centre too.", "Densities of states are of both spins, and are converged to about 5%, except beside narrow peaks and in dips. Those at the Fermi level are averaged over about 0.1 eV, so beside a steep edge they take in its tail.", "The rest of the states lies in shells that aren't named, such as most elements' outer s, or in no orbital, as between the atoms. Most metals' empty p shells aren't projected on, so their neighbours' counts and shares take in part of that weight.", "These states are calculated without spin–orbit coupling, which would split Ir 5d.", "The remaining notes are on the crystal's structure and ground state.", "r²SCAN puts the magnetic metals Cr, Fe and Co too low in energy beside many of their compounds, so one that has been made can seem unstable, most of all where that element is among its competing phases.", "r²SCAN can give a metal moments that are too large, or that the real one lacks, and can choose the wrong order.", "r²SCAN's large moments on Cr made several metals' volumes over 5% too large in our tests."], "values": {"filled_shells": {"Cr 3d": {"electrons_per_atom": 4.9, "centre_eV": -2.09, "lower_mark_eV": -4.6, "upper_mark_eV": -0.5}, "Rh 4d": {"electrons_per_atom": 8.2, "centre_eV": -2.93, "lower_mark_eV": -5.4, "upper_mark_eV": -0.7}, "Ir 5d": {"electrons_per_atom": 7.9, "centre_eV": -3.43, "lower_mark_eV": -5.8, "upper_mark_eV": -0.7}}, "states_at_the_fermi_level_per_eV_per_atom": 0.85, "mean_states_per_eV_per_atom_in_ranges_from_the_fermi_level": {"−1.5 to 0 eV": 1.34, "−0.3 to 0 eV": 1.04, "0 to 0.3 eV": 0.84, "0 to 1.5 eV": 0.75}, "shares_at_the_fermi_level_percent": {"Ir 5d": 34, "Rh 4d": 34, "Cr 3d": 23, "the rest": 10}, "states_at_the_fermi_level_per_eV_per_atom_of_its_element": {"Cr 3d": 0.58, "Rh 4d": 0.86, "Ir 5d": 0.86}}, "structure": {"cell": {"a": 2.684, "c": 11.367}, "sites": [["Cr", "2a", 0, 0, 0], ["Rh", "2a", 0, 0, 0.3353], ["Ir", "2a", 0, 0, 0.6632]], "relaxed_in": "r²SCAN", "starting_structure": "a calculated one from the Alexandria database"}, "ground_state": {"method": "r²SCAN", "program": "our DFT code", "energy_above_hull_meV_per_atom": 57, "magnetic_order": "antiferromagnetic"}, "notes_on_the_results": {"notes": ["Within 1.5 eV of the Fermi level the density of states, per eV and atom and averaged over about 0.1 eV, is highest (1.72) at −0.90 eV. Within 1.5 eV of the Fermi level it is lowest (0.61) at +0.75 eV."]}, "run_times": {"this_property": ["Our DFT code, r²SCAN single point with density of states (6 atoms, 900 k-points, 5,508-point k-mesh for the density of states, spin-polarised): 43 s on 16 vCPUs (AMD EPYC)."]}}